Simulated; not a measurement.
{"formula": "SrLa2YCo", "space_group": "P4/mmm", "property": "orbital make-up of the electronic states", "method": {"name": "r²SCAN, with Löwdin's projections of the states", "program": "our DFT code", "known_error": "In our tests on 61 crystals, our DFT code and VASP agreed within 0.05 eV on a centre and 1 point on a share nine times in ten, but another choice of orbitals often changes a share by 10 to 60% of itself, and typically moves a centre by 0.1 eV, or by 0.3 for an early metal's d and 0.7 for a metal's p."}, "notes": ["Our DFT code projects the states on free atoms' orbitals, made orthogonal by Löwdin's method, and our own script averages over energy, so counts and shares are approximate.", "A shell's centre is the mean energy of the middle 80% of its filled states, over all its element's atoms, and its marks are the means around their 10% and 90% points. Its count includes its share of the bonds, so a formally empty shell has one too.", "Energies are from the Fermi level, and states are counted down to −12 eV, or −17 for La 5d and Y 4d. A shell may have gaps between its marks, so its centre is a mean and needn't be a level. Weight in a distant band can pull a mark far out, and the centre too.", "Densities of states are of both spins, and are converged to about 5%, except beside narrow peaks and in dips. Those at the Fermi level are averaged over about 0.1 eV, so beside a steep edge they take in its tail.", "The rest of the states lies in shells that aren't named, such as most elements' outer s, or in no orbital, as between the atoms. Most metals' empty p shells aren't projected on, so their neighbours' counts and shares take in part of that weight.", "The empty d shell of Sr is projected on for the shares, and not for the counts.", "The d shells of Sr, La and Y are wide enough to take in part of the neighbours' states, so their weight in the filled states and at the Fermi level can be too high.", "The f shell of La is empty in the free atom, so its count is mixed in from other states, and its weight in the filled states and at the Fermi level depends much on the projection.", "The remaining notes are on the crystal's structure and ground state.", "r²SCAN puts the magnetic metals Cr, Fe and Co too low in energy beside many of their compounds, so one that has been made can seem unstable, most of all where that element is among its competing phases."], "values": {"filled_shells": {"La 5d": {"electrons_per_atom": 2.5, "centre_eV": -1.43, "lower_mark_eV": -2.5, "upper_mark_eV": -0.3}, "La 4f": {"electrons_per_atom": 0.2, "centre_eV": -1.15, "lower_mark_eV": -2.0, "upper_mark_eV": -0.2}, "Y 4d": {"electrons_per_atom": 1.8, "centre_eV": -1.19, "lower_mark_eV": -2.3, "upper_mark_eV": -0.2}, "Co 3d": {"electrons_per_atom": 7.9, "centre_eV": -1.79, "lower_mark_eV": -2.2, "upper_mark_eV": -1.1}}, "states_at_the_fermi_level_per_eV_per_atom": 0.91, "mean_states_per_eV_per_atom_in_ranges_from_the_fermi_level": {"−1.5 to 0 eV": 1.01, "−0.3 to 0 eV": 0.84, "0 to 0.3 eV": 1.36, "0 to 1.5 eV": 1.57}, "shares_at_the_fermi_level_percent": {"La 5d": 43, "Y 4d": 19, "Sr 4d": 12, "Co 3d": 8, "La 4f": 5, "the rest": 13}, "states_at_the_fermi_level_per_eV_per_atom_of_its_element": {"Sr 4d": 0.56, "La 5d": 0.98, "La 4f": 0.11, "Y 4d": 0.85, "Co 3d": 0.37}}, "structure": {"cell": {"a": 5.471, "c": 5.735}, "sites": [["Sr", "1a", 0, 0, 0], ["La", "2e", 0, 0.5, 0.5], ["Y", "1c", 0.5, 0.5, 0], ["Co", "1d", 0.5, 0.5, 0.5]], "relaxed_in": "r²SCAN", "starting_structure": "a calculated one from the Alexandria database"}, "ground_state": {"method": "r²SCAN", "program": "our DFT code", "energy_above_hull_meV_per_atom": 101, "magnetic_order": "none"}, "notes_on_the_results": {"notes": ["Within 1.5 eV of the Fermi level the density of states, per eV and atom and averaged over about 0.1 eV, is highest (2.04) at +1.10 eV. Within 1.5 eV of the Fermi level it is lowest (0.69) at −0.75 eV."]}, "run_times": {"this_property": ["Our DFT code, r²SCAN single point with density of states, 2 runs (5 atoms, 294 k-points, 12×12×12 k-mesh for the density of states): 61 to 62 s each on 4 vCPUs (Intel Xeon).", "Of these, the runs added for the analysis of the shells (methods run: r²SCAN) used 4.1 vCPU-minutes.", "Of these, the runs added for the analysis of the Fermi level (methods run: r²SCAN) used 4.1 vCPU-minutes.", "A calculation may also rest on runs that weren't added for it."]}}